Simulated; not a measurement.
{"formula": "Li3Ho3ZrS8", "space_group": "R-3m", "property": "band gap", "method": {"name": "HSE06, without phonons or spin–orbit coupling", "program": "our DFT code", "known_error": "In our tests on six semiconductors with 4f electrons in the core, HSE06's gap was narrower than the measured one, mostly an edge of absorption, by 0.35 eV on average and by up to 0.6."}, "notes": ["HSE06's band edges were sought on its k-mesh, at points where the ground state's bands lie at or near their edges, and where its own levels pointed to a narrower gap. So a place that symmetry doesn't fix is usually taken from those bands, and is only rough.", "Real 4f levels can lie within the gap, and absorb light below it.", "Coordinates of k are in the reciprocal axes of the conventional cell.", "The remaining notes are on the crystal's structure and ground state.", "Ho is calculated as trivalent, with its 4f electrons held in the core, so their moment and levels are left out. Its PAW file is pslibrary's, regenerated with an added f projector that was set by agreement with VASP."], "values": {"band_gap_eV": 2.47, "gap_type": "indirect, but nearly direct", "valence_top_at": "near k = (0.11, 0.11, 0)", "conduction_bottom_at": "Γ", "least_direct_gap_eV": 2.49, "least_direct_gap_at": "Γ"}, "structure": {"cell": {"a": 7.718, "c": 18.43}, "sites": [["Li", "9d", 0.5, 0, 0.5], ["Ho", "9e", 0.5, 0, 0], ["Zr", "3a", 0, 0, 0], ["S", "6c", 0, 0, 0.2503], ["S", "18h", 0.1588, 0.8412, 0.08]], "relaxed_in": "r²SCAN", "starting_structure": "a calculated one from the Alexandria database"}, "ground_state": {"method": "r²SCAN", "program": "our DFT code", "energy_above_hull_meV_per_atom": 0, "band_gap_eV": 1.94, "magnetic_order_without_4f_moments": "none"}, "notes_on_the_results": {"notes": ["At their nearest, the two edges' k-points lie 0.18 Å⁻¹ apart."]}, "run_times": {"this_property": ["Our DFT code, HSE06 single point with band energies (15 atoms, 3×3×3 k-mesh, bands at 4 k-points): 1.8 min on 16 vCPUs (Intel Xeon)."]}}